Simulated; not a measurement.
{"subject": "A step of wet etching: the Si–N bond of Si(NH₂)₂(OH)–NHSiH₃, attacked in water by OH⁻, with 2 further water molecules", "context": "The cluster is a free molecule that stands for one site of silicon nitride, with no lattice to hold it. The etchant is met in TMAH, KOH and ammonia baths. Clusters and etchants are crossed systematically, so this needn't be a workable etch, and one step's rate isn't a film's etch rate.", "cluster_smiles": "N[Si:1](N)(O)[NH:2][SiH3]", "etchant_smiles": "[OH-:3]", "numbered_atoms": "1 is the centre, 2 leaves it, and 3 or an atom like it attacks. Protons on N, O, S and halogens are free to move, so the names are of the starting forms.", "total_charge": -1, "method": {"search": "A learned potential (OrbMol-v2), with a correction for the solvent that we fitted to DFT, searched at random for the complexes, intermediates and saddles, with protons passing directly or by way of the other molecules. It kept only paths on which the named etchant breaks the named bond, though a water may bind the centre too, and which leave the cluster's other bonds whole. So an attack by another of the molecules, on another bond or on a capping group may be faster. Most of that search ran on a quicker network that we taught to copy the potential, which then refined the lowest. All structures are closed shells, so no path by way of radicals, or of the solid's own electrons and holes, was searched.", "structures_and_vibrations": "B3LYP-D4 in PySCF, in a C-PCM continuum of water with SMD's radii (but at least 2 Å for metals), then converged the lowest candidates, followed each saddle downhill to both its ends by relaxations in short steps, and gave the vibrations, by differences of its forces. Its basis is def2-SVP on H to F, and def2-TZVP on heavier atoms without the main groups' f functions, with diffuse functions on N, chalcogens and halogens. Every structure, vibration and energy here is from DFT or beyond. ", "energies": "Final energies are single points by PySCF, in the def2-TZVPD basis with density fitting, in SMD's continuum of water at 25 °C, with SMD18's radii for Br and I and at least 2 Å for each metal. Elements past Kr have def2's scalar-relativistic core potentials, and there is no other relativity, no spin–orbit coupling and no counterpoise correction. The second continuum is C-PCM, with 1.2 times the van der Waals radii (1.32 Å for H, and at least 2.4 Å for metals) and no surface tensions. The values in a vacuum are on the same structures. There most ions with two or more negative charges don't bind their last electrons, which only the basis holds in. CCSD(T) is a composite estimate of its basis limit in a vacuum, with ωB97M-V's solvation energy added: Hartree–Fock in quadruple zeta, MP2's correlation extrapolated from triple and quadruple zeta (both by PySCF), and Psi4's DLPNO-CCSD(T) less its local MP2 in triple zeta, with its normal cut-offs, but for a tight one on pairs and looser ones on triples. The bases are jun-cc-pV(n+d)Z for H, B to F and Al to Cl, cc-pwCVnZ for the d block, and aug-cc-pwCVnZ less its highest diffuse shell for the heavier p block, with core potentials from Cu on. The d block's outer cores and the heavier p block's d shells are correlated, and other cores are frozen. On 14 small reactions of ours, the local approximation was 0.014 eV (0.6% of their mean size) from canonical CCSD(T) on average, and at most 0.04 eV (3%), and bound every complex a little too weakly.", "charges_and_bond_orders": "Charges, Wiberg's bond orders (both in intrinsic atomic orbitals) and frontier levels are ωB97M-V's in SMD. Atoms are numbered by their lines in that point's own structure, and angles are in degrees.", "free_energies": "A free energy adds to each method's energy the zero-point and thermal terms of a rigid rotor and harmonic oscillator, with Grimme's free-rotor entropy for soft modes, at 1 mol/L. Each state is the lowest arrangement that was found for it, with no symmetry number or entropy of conformers, so values are for one bond. Changes of conformer and of hydrogen bonds, the moves of protons away from an intermediate's centre or within the reactants' and products' complexes, and a metal's uptake of water are all taken to be fast.", "barriers_and_rates": "The barrier is the largest rise in free energy along the path, from the separate reactants, their complex, or any intermediate that is reached before that rise's top. B3LYP-D4, with estimated thermal terms, judges which minima off the path are so reached. But where such a minimum seemed deep enough to raise the barrier, and its way in lay within about 30 kJ/mol of that top, ωB97M-V at 25 °C settles it for all methods. Every method's barrier is along the path that is lowest by ωB97M-V, which needn't be its own lowest. Rates are Eyring's, with no tunnelling or recrossing. The continuum is that of pure water at 25 °C at every temperature, which is a rough stand-in for a hot or concentrated bath, and its own entropy is counted in the energy. Bringing molecules together costs a gas's entropy here, so a barrier from the separate reactants probably grows too fast with temperature, by roughly 15 kJ/mol in 100 K, and these rates give no reliable activation energy."}, "known_errors": "These calculations missed their check against measurements, in every method. On 31 measured rates of molecules in water, ωB97M-V's barriers are 13 kJ/mol (17%) off on average, which is over a hundredfold in rate. It orders 49 of 53 clearly different pairs of molecules' rates rightly, but its differences are about as far off as the measured ones are large. Against 19 etch rates of Si, Ge and their compounds, each taken as one site's barrier, it's 27 kJ/mol (30%) off, and orders only 16 of 21 clear pairs rightly, so it doesn't predict selectivities. Its 22 activation energies are 30 kJ/mol (51%) too low on average. No molecule tested an oxidation, fluoride's attack on Si, or any bond of Si or Ge but Si–O, and nothing tested HfO₂, ZrO₂, a low-k film or any III–V compound but AlN. For Si–N bonds, ωB97M-V's barriers are 38 kJ/mol (40%) too low on average against six etch rates of silicon nitride, and they wrongly make it faster than silica in dilute HF. Water's own path also runs in such a bath, so a barrier above water's doesn't mean that this etchant slows the step. In our own tests, three new searches in place of the one, with an earlier and less thorough way of following them up, moved 102 barriers by 4 kJ/mol (6%) on average, 13 of them by over 10, and by at most 26. Converging and vibrating the structures again in a triple-zeta basis on every atom moved 21 smaller cases' barriers by 1.2 kJ/mol (1.4%) on average, and by at most 4. The forces leave out the grid's response. Adding it, on a finer grid, moved 34 structures' free energies by 0.3 kJ/mol on average (0.4% of a typical barrier), and by at most 3.", "separate_reactants": {"about": "The zero of every level is the cluster alone at 1 mol/L, and the etchant together with its waters at 1 mol/L, each in the continuum.", "cluster": {"centre": "Si2", "centre's_charge": 1.8, "centre's_neighbours": [{"atoms": "Si2–N5", "group": "NH(Si), which leaves", "length_ang": 1.723, "bond_order": 0.75, "charge": -1.21, "hydrogen_bonds_accepted": 0}, {"atoms": "Si2–N1", "group": "NH₂", "length_ang": 1.705, "bond_order": 0.84, "charge": -1.05, "hydrogen_bonds_accepted": 0, "angle_from_the_leaving_atom": 107}, {"atoms": "Si2–N3", "group": "NH₂", "length_ang": 1.713, "bond_order": 0.81, "charge": -1.06, "hydrogen_bonds_accepted": 0, "angle_from_the_leaving_atom": 121}, {"atoms": "Si2–O4", "group": "OH", "length_ang": 1.667, "bond_order": 0.7, "charge": -0.92, "hydrogen_bonds_accepted": 0, "angle_from_the_leaving_atom": 100}], "highest_filled_eV": -9.376, "lowest_empty_eV": 0.776}, "etchant_with_its_waters": {"molecules": "OH⁻ + 2 H₂O", "highest_filled_eV": -9.597}}, "mechanism": "associative: the centre takes a new group, and the bond breaks afterwards", "lowest_path_found": [{"point": "the reactants' complex", "molecules": "Si₂H₈N₃O⁻ + 3 H₂O", "free_energy_at_25_C_kJ_per_mol": {"ωB97M-V": -4.2, "PBE0-D3(BJ)": -8.0, "r²SCAN-D4": -9.9, "LC-ωPBE-D3(BJ)": -1.2, "CCSD(T)": -6.7, "ωB97M-V in C-PCM": -6.6}, "energy_without_thermal_terms_by_ωB97M-V_kJ_per_mol": -67.3, "centre": "Si2", "centre's_charge": 1.75, "centre's_neighbours": [{"atoms": "Si2–N5", "group": "NH(Si), which leaves", "length_ang": 1.743, "bond_order": 0.71, "charge": -1.2, "hydrogen_bonds_accepted": 0}, {"atoms": "Si2–N1", "group": "NH₂", "length_ang": 1.731, "bond_order": 0.78, "charge": -1.06, "hydrogen_bonds_accepted": 0, "angle_from_the_leaving_atom": 105}, {"atoms": "Si2–N3", "group": "NH₂", "length_ang": 1.754, "bond_order": 0.71, "charge": -1.02, "hydrogen_bonds_accepted": 1, "angle_from_the_leaving_atom": 115}, {"atoms": "Si2–O4", "group": "O", "length_ang": 1.603, "bond_order": 0.92, "charge": -1.08, "hydrogen_bonds_accepted": 2, "angle_from_the_leaving_atom": 107}]}, {"point": "saddle 1", "what": "Between the two ends of its descents, Si2–O7 forms and H21 moves from O7 to O8.", "unstable_mode_per_cm": "185i", "that_mode_mostly_changes": ["Si2–O7", "O7–H21"], "free_energy_at_25_C_kJ_per_mol": {"ωB97M-V": 56.7, "PBE0-D3(BJ)": 59.7, "r²SCAN-D4": 51.4, "LC-ωPBE-D3(BJ)": 64.2, "CCSD(T)": 59.7, "ωB97M-V in C-PCM": 49.2}, "energy_without_thermal_terms_by_ωB97M-V_kJ_per_mol": -8.1, "centre": "Si2", "centre's_charge": 1.75, "centre's_neighbours": [{"atoms": "Si2–N5", "group": "NH(Si), which leaves", "length_ang": 1.762, "bond_order": 0.69, "charge": -1.2, "hydrogen_bonds_accepted": 0}, {"atoms": "Si2–N1", "group": "NH₂", "length_ang": 1.751, "bond_order": 0.73, "charge": -1.01, "hydrogen_bonds_accepted": 1, "angle_from_the_leaving_atom": 102}, {"atoms": "Si2–N3", "group": "NH₂", "length_ang": 1.724, "bond_order": 0.81, "charge": -1.05, "hydrogen_bonds_accepted": 0, "angle_from_the_leaving_atom": 101}, {"atoms": "Si2–O4", "group": "OH", "length_ang": 1.669, "bond_order": 0.71, "charge": -0.93, "hydrogen_bonds_accepted": 0, "angle_from_the_leaving_atom": 96}, {"atoms": "Si2–O7", "group": "OH", "length_ang": 2.434, "bond_order": 0.2, "charge": -0.97, "hydrogen_bonds_accepted": 1, "angle_from_the_leaving_atom": 178}], "other_changing_bonds": [{"atoms": "O7–H21", "length_ang": 1.383, "bond_order": 0.3}, {"atoms": "O8–H21", "length_ang": 1.09, "bond_order": 0.56}]}, {"point": "intermediate 1", "what": "an adduct", "molecules": "Si₂H₁₀N₃O₂⁻ + 2 H₂O", "free_energy_at_25_C_kJ_per_mol": {"ωB97M-V": 16.3, "PBE0-D3(BJ)": 20.9, "r²SCAN-D4": 15.1, "LC-ωPBE-D3(BJ)": 22.1, "CCSD(T)": 16.0, "ωB97M-V in C-PCM": 11.8}, "energy_without_thermal_terms_by_ωB97M-V_kJ_per_mol": -62.2, "centre": "Si2", "centre's_charge": 1.74, "centre's_neighbours": [{"atoms": "Si2–N5", "group": "NH(Si), which leaves", "length_ang": 1.765, "bond_order": 0.69, "charge": -1.19, "hydrogen_bonds_accepted": 0}, {"atoms": "Si2–N1", "group": "NH₂", "length_ang": 1.751, "bond_order": 0.77, "charge": -1.05, "hydrogen_bonds_accepted": 0, "angle_from_the_leaving_atom": 123}, {"atoms": "Si2–N3", "group": "NH₂", "length_ang": 1.785, "bond_order": 0.67, "charge": -1.0, "hydrogen_bonds_accepted": 1, "angle_from_the_leaving_atom": 117}, {"atoms": "Si2–O4", "group": "OH", "length_ang": 1.803, "bond_order": 0.52, "charge": -0.96, "hydrogen_bonds_accepted": 0, "angle_from_the_leaving_atom": 91}, {"atoms": "Si2–O7", "group": "OH", "length_ang": 1.822, "bond_order": 0.5, "charge": -0.93, "hydrogen_bonds_accepted": 1, "angle_from_the_leaving_atom": 88}]}, {"point": "saddle 2", "what": "Between the two ends of its descents, Si2–N5 breaks, H14 moves from O4 to O7 and H19 moves from O7 to N5.", "unstable_mode_per_cm": "1055i", "that_mode_mostly_changes": ["O7–H19", "N5–H19"], "free_energy_at_25_C_kJ_per_mol": {"ωB97M-V": 51.8, "PBE0-D3(BJ)": 48.0, "r²SCAN-D4": 40.2, "LC-ωPBE-D3(BJ)": 53.5, "CCSD(T)": 52.4, "ωB97M-V in C-PCM": 50.2}, "energy_without_thermal_terms_by_ωB97M-V_kJ_per_mol": -15.2, "centre": "Si2", "centre's_charge": 1.74, "centre's_neighbours": [{"atoms": "Si2–N5", "group": "NH₂(Si), which leaves", "length_ang": 2.038, "bond_order": 0.42, "charge": -1.06, "hydrogen_bonds_accepted": 0}, {"atoms": "Si2–N1", "group": "NH₂", "length_ang": 1.736, "bond_order": 0.79, "charge": -1.04, "hydrogen_bonds_accepted": 0, "angle_from_the_leaving_atom": 88}, {"atoms": "Si2–N3", "group": "NH₂", "length_ang": 1.766, "bond_order": 0.71, "charge": -1.01, "hydrogen_bonds_accepted": 1, "angle_from_the_leaving_atom": 89}, {"atoms": "Si2–O4", "group": "OH", "length_ang": 1.699, "bond_order": 0.67, "charge": -0.95, "hydrogen_bonds_accepted": 0, "angle_from_the_leaving_atom": 88}, {"atoms": "Si2–O8", "group": "OH", "length_ang": 1.763, "bond_order": 0.57, "charge": -0.97, "hydrogen_bonds_accepted": 0, "angle_from_the_leaving_atom": 177}], "other_changing_bonds": [{"atoms": "N5–H19", "length_ang": 1.268, "bond_order": 0.46}, {"atoms": "O7–H19", "length_ang": 1.25, "bond_order": 0.4}]}, {"point": "the products' complex", "molecules": "SiH₅N₂O₂⁻ + SiH₅N + 2 H₂O", "free_energy_at_25_C_kJ_per_mol": {"ωB97M-V": -30.6, "PBE0-D3(BJ)": -30.6, "r²SCAN-D4": -36.5, "LC-ωPBE-D3(BJ)": -25.1, "CCSD(T)": -31.1, "ωB97M-V in C-PCM": -34.6}, "energy_without_thermal_terms_by_ωB97M-V_kJ_per_mol": -88.5, "centre": "Si2", "centre's_charge": 1.78, "centre's_neighbours": [{"atoms": "Si2–N5", "group": "NH₂(Si), which leaves", "length_ang": 3.76, "bond_order": 0, "charge": -1.02, "hydrogen_bonds_accepted": 1}, {"atoms": "Si2–N1", "group": "NH₂", "length_ang": 1.734, "bond_order": 0.77, "charge": -1.07, "hydrogen_bonds_accepted": 0}, {"atoms": "Si2–N3", "group": "NH₂", "length_ang": 1.734, "bond_order": 0.75, "charge": -1.07, "hydrogen_bonds_accepted": 0}, {"atoms": "Si2–O4", "group": "OH", "length_ang": 1.675, "bond_order": 0.69, "charge": -0.96, "hydrogen_bonds_accepted": 0}, {"atoms": "Si2–O7", "group": "O", "length_ang": 1.603, "bond_order": 0.92, "charge": -1.09, "hydrogen_bonds_accepted": 2}]}], "barrier": {"at_25_C_kJ_per_mol": {"ωB97M-V": 60.9, "PBE0-D3(BJ)": 67.7, "r²SCAN-D4": 61.4, "LC-ωPBE-D3(BJ)": 65.4, "CCSD(T)": 66.4, "ωB97M-V in C-PCM": 56.8}, "range_over_the_methods_kJ_per_mol": 10.9, "that_range_as_percent_of_ωB97M-V's_barrier": 18, "by_ωB97M-V_it_runs": "from the reactants' complex to saddle 1", "its_parts_by_ωB97M-V_kJ_per_mol": {"energy_in_a_vacuum": 53.1, "the_continuum": 6.1, "zero_point_energy": -4.5, "thermal_enthalpy": -3.9, "minus_T_times_entropy": 10.1}, "the_same_rise_by_the_structures'_B3LYP-D4_kJ_per_mol": 73.8}, "rates": [{"celsius": 25, "barrier_by_ωB97M-V_kJ_per_mol": 60.9, "log10_of_the_rate_per_second_with_1_mol_per_L_of_etchant": {"ωB97M-V": 2.1, "PBE0-D3(BJ)": 0.9, "r²SCAN-D4": 2.0, "LC-ωPBE-D3(BJ)": 1.3, "CCSD(T)": 1.2, "ωB97M-V in C-PCM": 2.8}, "log10_of_the_dilute_rate_constant_from_the_separate_reactants_by_ωB97M-V_L_per_mol_s": 2.9}, {"celsius": 80, "barrier_by_ωB97M-V_kJ_per_mol": 67.3, "log10_of_the_rate_per_second_with_1_mol_per_L_of_etchant": {"ωB97M-V": 2.9, "PBE0-D3(BJ)": 2.5, "r²SCAN-D4": 3.6, "LC-ωPBE-D3(BJ)": 1.8, "CCSD(T)": 2.5, "ωB97M-V in C-PCM": 3.8}}], "another_path": {"mechanism": "associative: the centre takes a new group, and the bond breaks afterwards", "points": ["the reactants' complex", "saddle 1", "intermediate 1", {"point": "saddle 3", "what": "Between the two ends of its descents, H22 moves from O9 to N5.", "unstable_mode_per_cm": "999i", "that_mode_mostly_changes": ["O9–H22", "N5–H22"], "free_energy_at_25_C_kJ_per_mol": {"ωB97M-V": 50.4, "PBE0-D3(BJ)": 48.8, "r²SCAN-D4": 40.6, "LC-ωPBE-D3(BJ)": 52.2, "CCSD(T)": 51.9, "ωB97M-V in C-PCM": 50.8}, "energy_without_thermal_terms_by_ωB97M-V_kJ_per_mol": -16.9, "centre": "Si2", "centre's_charge": 1.74, "centre's_neighbours": [{"atoms": "Si2–N5", "group": "NH₂(Si), which leaves", "length_ang": 1.979, "bond_order": 0.45, "charge": -1.04, "hydrogen_bonds_accepted": 0}, {"atoms": "Si2–N1", "group": "NH₂", "length_ang": 1.738, "bond_order": 0.78, "charge": -1.05, "hydrogen_bonds_accepted": 0, "angle_from_the_leaving_atom": 88}, {"atoms": "Si2–N3", "group": "NH₂", "length_ang": 1.767, "bond_order": 0.71, "charge": -1.02, "hydrogen_bonds_accepted": 1, "angle_from_the_leaving_atom": 89}, {"atoms": "Si2–O4", "group": "OH", "length_ang": 1.705, "bond_order": 0.65, "charge": -0.92, "hydrogen_bonds_accepted": 0, "angle_from_the_leaving_atom": 87}, {"atoms": "Si2–O7", "group": "OH", "length_ang": 1.778, "bond_order": 0.56, "charge": -0.97, "hydrogen_bonds_accepted": 0, "angle_from_the_leaving_atom": 177}], "other_changing_bonds": [{"atoms": "N5–H22", "length_ang": 1.248, "bond_order": 0.48}, {"atoms": "O9–H22", "length_ang": 1.281, "bond_order": 0.38}]}, {"point": "intermediate 2", "what": "an adduct", "molecules": "Si₂H₁₁N₃O₂ + OH⁻ + H₂O", "free_energy_at_25_C_kJ_per_mol": {"ωB97M-V": 49.1, "PBE0-D3(BJ)": 52.6, "r²SCAN-D4": 46.4, "LC-ωPBE-D3(BJ)": 53.2, "CCSD(T)": 50.9, "ωB97M-V in C-PCM": 53.7}, "energy_without_thermal_terms_by_ωB97M-V_kJ_per_mol": -26.6, "centre": "Si2", "centre's_charge": 1.76, "centre's_neighbours": [{"atoms": "Si2–N5", "group": "NH₂(Si), which leaves", "length_ang": 2.069, "bond_order": 0.37, "charge": -0.97, "hydrogen_bonds_accepted": 0}, {"atoms": "Si2–N1", "group": "NH₂", "length_ang": 1.733, "bond_order": 0.78, "charge": -1.05, "hydrogen_bonds_accepted": 0, "angle_from_the_leaving_atom": 86}, {"atoms": "Si2–N3", "group": "NH₂", "length_ang": 1.757, "bond_order": 0.73, "charge": -1.02, "hydrogen_bonds_accepted": 1, "angle_from_the_leaving_atom": 87}, {"atoms": "Si2–O4", "group": "OH", "length_ang": 1.695, "bond_order": 0.66, "charge": -0.92, "hydrogen_bonds_accepted": 0, "angle_from_the_leaving_atom": 84}, {"atoms": "Si2–O7", "group": "OH", "length_ang": 1.75, "bond_order": 0.59, "charge": -0.96, "hydrogen_bonds_accepted": 0, "angle_from_the_leaving_atom": 176}]}, {"point": "saddle 4", "what": "Between the two ends of its descents, Si2–N5 breaks.", "unstable_mode_per_cm": "153i", "that_mode_mostly_changes": ["Si2–N5"], "free_energy_at_25_C_kJ_per_mol": {"ωB97M-V": 50.1, "PBE0-D3(BJ)": 56.8, "r²SCAN-D4": 49.7, "LC-ωPBE-D3(BJ)": 58.7, "CCSD(T)": 54.8, "ωB97M-V in C-PCM": 54.0}, "energy_without_thermal_terms_by_ωB97M-V_kJ_per_mol": -20.8, "centre": "Si2", "centre's_charge": 1.79, "centre's_neighbours": [{"atoms": "Si2–N5", "group": "NH₂(Si), which leaves", "length_ang": 2.469, "bond_order": 0.19, "charge": -1.0, "hydrogen_bonds_accepted": 0}, {"atoms": "Si2–N1", "group": "NH₂", "length_ang": 1.715, "bond_order": 0.81, "charge": -1.05, "hydrogen_bonds_accepted": 0, "angle_from_the_leaving_atom": 81}, {"atoms": "Si2–N3", "group": "NH₂", "length_ang": 1.741, "bond_order": 0.75, "charge": -1.02, "hydrogen_bonds_accepted": 1, "angle_from_the_leaving_atom": 81}, {"atoms": "Si2–O4", "group": "OH", "length_ang": 1.678, "bond_order": 0.69, "charge": -0.91, "hydrogen_bonds_accepted": 0, "angle_from_the_leaving_atom": 80}, {"atoms": "Si2–O7", "group": "OH", "length_ang": 1.703, "bond_order": 0.66, "charge": -0.94, "hydrogen_bonds_accepted": 0, "angle_from_the_leaving_atom": 177}]}, "the products' complex"], "barrier_at_25_C_kJ_per_mol": {"ωB97M-V": 60.9, "PBE0-D3(BJ)": 67.7, "r²SCAN-D4": 61.4, "LC-ωPBE-D3(BJ)": 65.4, "CCSD(T)": 66.4, "ωB97M-V in C-PCM": 60.6}}, "net_reaction": {"about": "That bond's reaction with the neutral reagent, between separate molecules in the continuum with no explicit water, each at 1 mol/L but for water, which is pure. Against eight measured equilibria, ωB97M-V's net reactions are 28 kJ/mol (109%) too favourable for the four in which HF replaces a borate's OH, and 6 (47%) off on average for the rest.", "smiles": "N[Si](N)(O)N[SiH3] + O >> N[SiH3] + N[Si](N)(O)O", "free_energy_at_25_C_kJ_per_mol": {"ωB97M-V": -39.7, "PBE0-D3(BJ)": -37.1, "r²SCAN-D4": -42.0, "LC-ωPBE-D3(BJ)": -36.2, "CCSD(T)": -38.1, "ωB97M-V in C-PCM": -42.7}, "energy_without_thermal_terms_by_ωB97M-V_kJ_per_mol": -24.9}, "other_saddles_or_held_points": {"about": "These are the structures' own B3LYP-D4 energies, with no thermal terms, above the reactants' complex. None is on the paths above.", "list": [{"between": ["an adduct", "a side reaction's product"], "is_a_saddle": true, "energy_kJ_per_mol": 29.6, "changing_bonds_ang": ["Si–N 2.14", "O–H 1.17", "O–H 1.26"]}, {"between": ["intermediate 1", "an adduct"], "is_a_saddle": true, "energy_kJ_per_mol": 47.7, "changing_bonds_ang": ["N–H 1.34", "O–H 1.19"]}, {"between": ["the products' complex", "an adduct"], "is_a_saddle": true, "energy_kJ_per_mol": 49.3, "changing_bonds_ang": ["Si–N 2.37", "O–H 1.03", "O–H 1.56"]}, {"between": ["an adduct", "a side reaction's product"], "is_a_saddle": true, "energy_kJ_per_mol": 56.9, "changing_bonds_ang": ["Si–N 2.08", "N–H 1.24", "O–H 1.28"]}, {"between": ["an adduct", "an adduct"], "is_a_saddle": true, "energy_kJ_per_mol": 70.6, "changing_bonds_ang": ["O–H 1.14", "O–H 1.30"]}, {"between": ["an adduct", "an adduct"], "is_a_saddle": true, "energy_kJ_per_mol": 72.7, "changing_bonds_ang": ["N–H 1.20", "O–H 1.34"]}]}, "starts_in_the_search": 9542, "series": ["Si–NHSiH₃, with NH₂ or OH on the centre, in which what changes is the number of OH groups on the centre", "Si(NH₂)₂(OH)–NHSiH₃ with each etchant"], "structures_ang": {"the separate cluster": ["N -0.468 0.579 2.081", "Si -0.015 0.574 0.437", "N 1.290 1.677 0.331", "O -1.118 1.071 -0.710", "N 0.180 -1.072 -0.034", "Si -0.251 -1.839 -1.521", "H -0.494 1.441 2.620", "H -1.112 -0.114 2.453", "H 1.650 1.953 -0.581", "H 2.042 1.643 1.017", "H -1.260 2.024 -0.802", "H 0.674 -1.667 0.631", "H -1.722 -1.955 -1.709", "H 0.326 -3.207 -1.509", "H 0.279 -1.109 -2.703"], "the reactants' complex": ["N 2.053 0.264 0.125", "Si 0.499 -0.321 -0.366", "N 0.514 0.018 -2.087", "O -0.830 0.315 0.265", "N 0.501 -2.014 0.047", "Si -0.791 -2.914 0.739", "O -1.278 2.860 -0.033", "O -0.995 0.482 2.879", "O 0.508 2.852 -2.216", "H 2.318 1.215 -0.126", "H 2.371 0.056 1.069", "H 1.295 -0.375 -2.614", "H -0.348 -0.213 -2.583", "H -1.100 1.865 0.100", "H 1.331 -2.552 -0.201", "H -1.116 -2.505 2.134", "H -2.059 -2.803 -0.033", "H -0.396 -4.348 0.771", "H -0.929 3.286 0.764", "H -0.922 0.393 1.874", "H -1.087 -0.428 3.195", "H -0.109 3.010 -1.467", "H 0.566 1.859 -2.237"], "saddle 1": ["N 0.768 -0.266 -1.420", "Si 0.712 0.281 0.242", "N 2.112 0.156 1.239", "O -0.782 0.066 0.955", "N 0.579 2.029 0.063", "Si -0.830 2.992 0.222", "O 0.829 -2.137 0.499", "O -1.594 -2.552 0.345", "O -1.784 -1.246 -2.127", "H 1.075 0.446 -2.083", "H 1.281 -1.129 -1.585", "H 2.674 -0.689 1.264", "H 2.672 0.991 1.396", "H -1.180 -0.824 0.871", "H 1.419 2.529 -0.225", "H -1.369 3.059 1.610", "H -0.487 4.384 -0.181", "H -1.960 2.543 -0.639", "H 1.082 -2.293 1.419", "H -1.891 -3.223 0.976", "H -0.510 -2.476 0.431", "H -1.920 -1.806 -1.334", "H -0.897 -0.833 -1.937"], "intermediate 1": ["N 0.345 -2.728 0.139", "Si 0.017 -1.015 -0.017", "N -1.631 -0.435 -0.385", "O 0.319 -1.045 -1.794", "N 1.268 0.214 0.191", "Si 1.989 1.142 -1.051", "O -0.313 -0.891 1.771", "O -1.047 1.637 2.443", "O -1.686 2.292 -0.275", "H 0.739 -3.266 -0.627", "H 0.580 -3.136 1.039", "H -2.337 -0.630 0.323", "H -1.995 -0.723 -1.292", "H 1.142 -1.495 -2.029", "H 1.437 0.540 1.140", "H 2.856 0.372 -1.986", "H 1.034 1.914 -1.899", "H 2.873 2.154 -0.397", "H -0.980 -1.524 2.069", "H -1.256 2.010 1.562", "H -0.783 0.701 2.236", "H -1.638 1.283 -0.378", "H -0.932 2.628 -0.782"], "saddle 2": ["N -1.392 1.794 -1.120", "Si 0.005 1.245 -0.248", "N 1.329 0.290 -0.920", "O 0.114 1.482 1.432", "N -1.000 -0.483 0.146", "Si -1.284 -1.751 -1.018", "O 0.150 -1.201 2.256", "O 0.811 2.782 -0.565", "O 2.682 -0.901 1.299", "H -1.346 2.655 -1.657", "H -2.122 1.178 -1.460", "H 1.165 -0.635 -1.311", "H 1.958 0.798 -1.539", "H 0.053 0.660 1.958", "H 1.545 2.939 0.043", "H 0.008 -2.412 -1.328", "H -2.215 -2.772 -0.470", "H -1.862 -1.243 -2.291", "H -0.447 -0.945 1.188", "H 2.323 -0.422 0.508", "H -1.904 -0.166 0.515", "H 1.851 -1.133 1.781", "H -0.423 -1.758 2.802"], "the products' complex": ["N 2.847 0.152 -1.685", "Si 1.277 0.167 -0.949", "N 0.244 0.848 -2.165", "O 1.029 -1.470 -0.701", "N -1.143 -1.887 1.066", "Si -2.568 -1.126 0.434", "O 1.058 0.991 0.409", "O 0.494 0.030 2.743", "O -0.458 3.112 0.452", "H 3.578 -0.400 -1.239", "H 3.235 1.045 -1.983", "H -0.686 1.151 -1.885", "H 0.198 0.398 -3.077", "H 0.263 -1.678 -0.107", "H -1.223 -2.875 1.315", "H -3.716 -1.056 1.384", "H -3.014 -1.889 -0.758", "H -2.211 0.258 0.044", "H -0.740 3.264 -0.461", "H 0.749 0.384 1.822", "H 1.314 -0.324 3.115", "H 0.133 2.288 0.404", "H -0.659 -1.383 1.821"], "saddle 3": ["N 0.688 1.170 1.094", "Si 0.962 0.449 -0.463", "N 1.342 -1.269 -0.632", "O 0.701 1.365 -1.877", "N -0.964 -0.006 -0.520", "Si -2.112 1.258 -0.932", "O 2.675 0.924 -0.487", "O 0.700 -2.377 1.926", "O -1.624 -1.023 1.700", "H -0.105 0.918 1.676", "H 1.468 1.500 1.653", "H 2.277 -1.483 -0.975", "H 0.676 -1.889 -1.088", "H 1.505 1.827 -2.154", "H -1.093 -0.769 -1.193", "H -1.736 2.536 -0.289", "H -2.234 1.449 -2.398", "H -3.460 0.876 -0.427", "H 3.179 0.596 0.270", "H 1.071 -2.032 1.074", "H -0.200 -1.944 1.934", "H -1.302 -0.517 0.568", "H -2.414 -1.559 1.538"], "intermediate 2": ["N 0.670 1.106 1.099", "Si 1.028 0.459 -0.468", "N 1.387 -1.248 -0.673", "O 0.682 1.374 -1.852", "N -0.976 -0.046 -0.562", "Si -2.111 1.256 -0.980", "O 2.698 0.982 -0.479", "O 0.591 -2.420 1.859", "O -1.612 -0.981 1.940", "H -0.100 0.751 1.662", "H 1.430 1.438 1.685", "H 2.336 -1.464 -0.972", "H 0.739 -1.853 -1.174", "H 1.444 1.893 -2.148", "H -1.087 -0.802 -1.244", "H -1.694 2.528 -0.358", "H -2.205 1.383 -2.450", "H -3.453 0.893 -0.454", "H 3.216 0.684 0.282", "H 0.982 -2.056 1.029", "H -0.283 -1.912 1.931", "H -1.253 -0.467 0.382", "H -2.430 -1.497 1.942"], "saddle 4": ["N 0.721 1.092 1.116", "Si 1.221 0.502 -0.414", "N 1.432 -1.204 -0.688", "O 0.712 1.347 -1.772", "N -1.153 -0.177 -0.483", "Si -2.231 1.092 -1.011", "O 2.841 1.012 -0.289", "O 0.511 -2.463 1.771", "O -1.431 -0.771 2.293", "H -0.059 0.667 1.615", "H 1.464 1.353 1.761", "H 2.386 -1.487 -0.911", "H 0.790 -1.689 -1.311", "H 1.304 2.073 -2.015", "H -1.227 -1.011 -1.071", "H -1.848 2.379 -0.389", "H -2.195 1.197 -2.487", "H -3.644 0.817 -0.616", "H 3.392 0.845 -1.065", "H 0.885 -2.069 0.949", "H -0.262 -1.845 2.001", "H -1.330 -0.475 0.505", "H -2.278 -1.186 2.511"]}, "run_times": ["search by a learned potential (OrbMol-v2) plus a model of solvation, 4 runs (8 to 23 atoms): 59 to 1,208 s each on 16 vCPUs (AMD EPYC, Intel Xeon).", "convergence of saddles, with the descents to their ends, by B3LYP-D4 in C-PCM water, in PySCF, 12 runs (23 atoms): 225 to 858 s each on 8 vCPUs (AMD EPYC, Intel Xeon).", "relaxation of the lowest candidates by B3LYP-D4 in C-PCM water, in PySCF, 4 runs (23 atoms): 301 to 366 s each on 8 vCPUs (AMD EPYC).", "vibrations by B3LYP-D4 in C-PCM water, in PySCF, 9 runs (15 to 23 atoms): 123 to 513 s each on 16 vCPUs (AMD EPYC, Intel Xeon).", "def2-TZVPD single points in PySCF, in four functionals in SMD water, and in ωB97M-V also in C-PCM and a vacuum, 16 runs (3 to 23 atoms): 18 to 670 s each on 4 vCPUs (AMD EPYC, Intel Xeon).", "relaxation of the lowest candidates by B3LYP-D4 in C-PCM water, in PySCF, 5 runs (3 to 15 atoms): 17 to 186 s each on 4 vCPUs (AMD EPYC).", "vibrations by B3LYP-D4 in C-PCM water, in PySCF, 4 runs (3 to 11 atoms): 7 to 155 s each on 4 vCPUs (AMD EPYC).", "search by a learned potential (OrbMol-v2) plus a model of solvation, 2 runs (3 to 7 atoms): 10 to 22 s each on 4 vCPUs (AMD EPYC)."]}